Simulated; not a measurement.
{"formula": "SrEuZrTiO6", "space_group": "F-43m", "property": "plasma frequency and Fermi velocity", "method": {"name": "r²SCAN", "program": "The DFT code and BoltzTraP2 26.3.1", "known_error": "In our tests on 28 metals, its plasma frequencies missed the measured ones by 13% in the median and were mostly too high, most of all in the magnets Fe and FeSn, at 1.7 and 2.6 times the measured."}, "notes": ["BoltzTraP2 interpolated the bands from 145 irreducible k-points. The sums over the Fermi surface are at 300 K, without spin–orbit coupling. The plasma frequency is Drude's, unscreened. All electrons are taken to have one mean free path λ, which isn't calculated. Correlations that make electrons heavier are left out.", "r²SCAN puts europium's filled 4f states too high, so the real crystal may be a semiconductor, with no Fermi surface.", "These are the figures of the magnetic order that is given, and can change much with that order.", "The remaining notes are on the crystal's structure and ground state.", "r²SCAN can make the volume of a compound of divalent Eu 5% too small.", "r²SCAN can choose the wrong magnetic order in a metal."], "caution": "Some of these results are doubtful; see the notes after them.", "structure": {"cell": {"a": 8.042}, "sites": [["Sr", "4a", 0, 0, 0], ["Eu", "4b", 0.5, 0.5, 0.5], ["Zr", "4c", 0.25, 0.25, 0.25], ["Ti", "4d", 0.75, 0.75, 0.75], ["O", "24g", 0.5072, 0.25, 0.25]], "relaxed_in": "r²SCAN", "starting_structure": "a calculated one from the Materials Project"}, "values": {"plasma_frequency_eV": 0.32, "rms_fermi_velocity_1e5_m_per_s": 1.21, "resistivity_times_mean_free_path_1e-16_ohm_m2": 853, "spin_polarisation_of_current_percent": 96}, "ground_state": {"method": "r²SCAN", "program": "dft", "energy_above_hull_meV_per_atom": 51, "magnetic_order": "ferromagnetic", "kind_of_order_is_decided_in_this_method": false}, "notes_on_the_results": {"notes": ["The mean plasma frequency is 0.31 eV for the majority spin and 0.05 eV for the minority spin, which add in squares. In these sums the two spins have 0.03 and 0.00 states per eV and atom. With one relaxation time, the current's spin polarisation is 96%, in favour of the majority spin.", "In this method it has few carriers, whose number rests on a slight overlap of the bands, so these figures are only rough.", "The remaining notes are on the crystal's structure and ground state.", "The magnetic order is undecided, since the lowest states are too close to rank with confidence.", "r²SCAN puts europium's filled 4f states too high, which often closes a gap, and then makes its magnetic order unreliable. In that functional the crystal's electrons nearly fill whole bands, so the real one may well be a semiconductor."]}, "run_times": {"this_property": ["r²SCAN single point with band energies (10 atoms, 864 k-points, bands at 29 k-points, spin-polarised): 51 s on 4 vCPUs (Intel Xeon).", "r²SCAN single point with band energies, 4 runs (10 atoms, 864 k-points, spin-polarised): from 15 s (bands at 72 k-points) to 45 s (bands at 320 k-points) on 16 vCPUs (Intel Xeon), summing to 2.1 min.", "BoltzTraP2, band interpolation and Boltzmann transport, 3 runs (10 atoms, 13 bands): from 5 s (29 irreducible k-points) to 7 s (145 irreducible k-points) on 4 vCPUs (AMD EPYC), summing to 17 s.", "Together these used 38 vCPU-minutes."]}}